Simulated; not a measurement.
{"formula": "TaMnCoIr", "space_group": "Pmmm", "property": "Bader charges", "method": {"name": "r²SCAN, with Bader's analysis of the density", "program": "our DFT code", "known_error": "In our tests on over 100 crystals, our DFT code's and VASP's mean charges of an element differed by 0.01 e in the median, and by about 0.3 e at most, in perchlorates, where our DFT code's match a calculation with all the electrons."}, "notes": ["A Bader charge is not an oxidation state: in a salt it's usually smaller, and in an alloy it also counts how the atoms share the space.", "Our own script averages the atoms' charges, and gives any maximum of the density on a bond between two like atoms of a non-metal or metalloid to those atoms.", "Electrons between the atoms, as in an electride, count as an atom's unless the density has a maximum there.", "The values leave out spin–orbit coupling.", "The remaining notes are on the crystal's structure and ground state.", "r²SCAN puts the magnetic metals Cr, Fe and Co too low in energy beside many of their compounds, so one that has been made can seem unstable, most of all where that element is among its competing phases.", "r²SCAN can give a metal moments that are too large, or that the real one lacks, and can choose the wrong order."], "caution": "The crystal's structure or ground state is in some doubt; see the notes after the results.", "values": {"mean_charges_e": {"Ta": 1.29, "Mn": 0.73, "Co": -0.41, "Ir": -1.62}, "mean_basin_volumes_Å3": {"Ta": 13.2, "Mn": 10.8, "Co": 13.6, "Ir": 20.3}}, "structure": {"cell": {"a": 3.093, "b": 4.349, "c": 4.305}, "sites": [["Ta", "1a", 0, 0, 0], ["Mn", "1g", 0, 0.5, 0.5], ["Co", "1f", 0.5, 0.5, 0], ["Ir", "1d", 0.5, 0, 0.5]], "relaxed_in": "r²SCAN", "starting_structure": "a calculated one from the Alexandria database"}, "ground_state": {"method": "r²SCAN", "program": "our DFT code", "energy_above_hull_meV_per_atom": 63, "magnetic_order": "ferromagnetic"}, "notes_on_the_results": {"notes": ["The remaining notes are on the crystal's structure and ground state.", "The crystal's relaxation moved far from the starting structure."]}, "run_times": {"this_property": ["Our DFT code, r²SCAN single point with Bader charges (4 atoms, 3,630 k-points, spin-polarised): 53 s on 16 vCPUs (AMD EPYC)."]}}